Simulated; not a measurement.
{"formula": "RbK3Cd2Sn2", "space_group": "Pm", "property": "Mössbauer parameters", "of": {"nucleus": "119Sn"}, "method": {"name": "r²SCAN", "program": "dft", "known_error": "In our tests its isomer shifts missed 27 measured ones by 0.12 mm/s on average, and its splittings were typically a quarter off, and too large for tin(II)."}, "notes": ["The parameters are for atoms at rest. Velocities are for the γ ray of 23.87 keV. The splitting has the sign of eQVzz, for the excited level's tabulated quadrupole moment Q of −132 mb (Stone, IAEA, INDC(NDS)-0833, 2021). A site's number counts its element's sites in the structure's order.", "The isomer shift is against CaSnO₃ or SnO₂, from the density at the nucleus by a straight line that is fitted to the measured shifts of 27 sites. How well it ranks similar crystals hasn't been tested.", "Spin–orbit coupling is left out, which can move the gradients at and beside Sn. In our tests it moved some heavy elements' by next to nothing, and Bi's in Bi₂Se₃ by over half.", "Where the asymmetry is near 1, the signs and Vzz's axis say little."], "caution": "The crystal's structure or ground state is in some doubt; see the notes after the results.", "values": {"sites": {"Sn1": {"isomer_shift_mm_per_s": 2.07, "quadrupole_splitting_mm_per_s": 0.49, "Vzz_1e21_V_per_m2": -5.71, "asymmetry": 0.47, "Vzz_axis": "at 84° to its shortest bond (to Cd)"}, "Sn2": {"isomer_shift_mm_per_s": 2.07, "quadrupole_splitting_mm_per_s": -0.39, "Vzz_1e21_V_per_m2": 4.27, "asymmetry": 0.82, "Vzz_axis": "at 36° to its shortest bond (to Cd)"}}, "mean_isomer_shift_mm_per_s": 2.07}, "structure": {"cell": {"a": 6.933, "b": 6.522, "c": 7.103, "beta": 104.15}, "sites": [["Rb", "1a", 0, 0, 0], ["K", "1a", 0.3454, 0, 0.6598], ["K", "1b", 0.0666, 0.5, 0.368], ["K", "1b", 0.7186, 0.5, 0.7049], ["Cd", "2c", 0.5357, 0.2501, 0.1828], ["Sn", "1a", 0.7879, 0, 0.451], ["Sn", "1b", 0.2774, 0.5, 0.9199]], "relaxed_in": "r²SCAN", "starting_structure": "a calculated one from the Open Quantum Materials Database"}, "ground_state": {"method": "r²SCAN", "program": "dft", "energy_above_hull_meV_per_atom": 3, "magnetic_order": "none"}, "notes_on_the_results": {"notes": ["By Löwdin's projections, Sn1's valence shell holds 1.73 s and 3.96 p electrons, of which the p orbital along the axis of Vzz holds 1.41 electrons, and the two across it 1.28 each on average; Sn2's valence shell holds 1.73 s and 3.95 p electrons, of which the p orbital along the axis of Vzz holds 1.25 electrons, and the two across it 1.35 each on average. These counts move charge from anions to cations, so they compare only between sites with like neighbours, and to about 0.03 electron. In our tests an imbalance of under 0.2 electron followed the gradient poorly. In a few test crystals an s electron was worth about +3.6 mm/s of shift, and a p electron −0.4.", "The remaining notes are on the crystal's structure and ground state.", "In r²SCAN, a gap as narrow as this crystal's is often half the real one, or less."]}, "run_times": {"this_property": ["r²SCAN single point with electric field gradients (8 atoms, 126 k-points): 51 s on 4 vCPUs (Intel Xeon).", "r²SCAN single point (8 atoms, 126 k-points): 70 s on 4 vCPUs (Intel Xeon).", "Together these used 8.1 vCPU-minutes."]}}